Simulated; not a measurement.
{"formula": "Fe3In2S2", "space_group": "R-3m", "property": "magnetic ground state among collinear orders", "method": {"name": "r²SCAN", "program": "dft", "known_error": "On metals of V to Ni other than oxides and halides in our tests, it told rightly whether a magnet has a net moment or is an antiferromagnet in 82 of 96, made strong magnets' net moments 14% too large on average, and gave moments to 13 of 22 that have no magnetic order. Its competing phases and elements may have used any of our builds. Put on one zero, their energies agreed within 0.13 meV per atom in nine of ten, but about one magnetic run in fifty ended in another state."}, "notes": ["The moments are spins alone, and a site's is that within a sphere whose radius is about 0.4 of its atom's shortest bond.", "A label such as In1 counts that element's sites, in the structure's order.", "Moments that are too large can reverse the polarisation's sign, as they do in iron.", "In our tests r²SCAN made most magnetic metals' net moments too large, a few by over half. A weak moment can be several times too large, and even a large one may not be real.", "r²SCAN puts the magnetic metals Cr, Fe and Co too low in energy beside many of their compounds, so this crystal's energy above the hull may be too high."], "caution": "Some of these results are doubtful; see the notes after them.", "structure": {"cell": {"a": 5.392, "c": 14.25}, "sites": [["Fe", "9d", 0.5, 0, 0.5], ["In", "3a", 0, 0, 0], ["In", "3b", 0, 0, 0.5], ["S", "6c", 0, 0, 0.2799]], "relaxed_in": "r²SCAN", "starting_structure": "a calculated one from the Alexandria database"}, "values": {"magnetic_order": "ferromagnetic", "kind_of_order_is_decided_in_this_method": true, "net_moment_μB_per_formula_unit": 7.18, "magnetisation_T": 0.7, "site_moments_μB": {"Fe": 2.53, "In1": -0.08, "In2": -0.09}, "spin_polarisation_at_fermi_level_percent": -32, "list_of_orders": [{"order": "parallel spins", "energy_meV_per_magnetic_atom": 0}, {"order": "spins opposed in none of the Fe–Fe pairs at 2.70 Å and half at 5.00 Å", "energy_meV_per_magnetic_atom": 8.0}, {"order": "spins opposed in none of the Fe–Fe pairs at 2.70 Å and all at 5.00 Å", "energy_meV_per_magnetic_atom": 21}, {"order": "spins opposed in 2/3 of the Fe–Fe pairs at 2.70 Å and 2/3 at 5.00 Å", "energy_meV_per_magnetic_atom": 96}]}, "ground_state": {"method": "r²SCAN", "program": "dft", "energy_above_hull_meV_per_atom": 145}, "notes_on_the_results": {"notes": ["By their coarse meshes of k-points, the list's energies can be several meV off.", "The polarisation is averaged over about 0.1 eV, and is negative since it favours the minority spin.", "This is the lowest state found from ten collinear starts. The list's distances and energies, per Fe, are from rougher runs with fewer k-points, on the structure relaxed from parallel spins. With the two compared states relaxed and with the full k-points, the best other state of short period (spins opposed in none of the pairs at 2.70 Å and all at 5.00 Å) lies 12.4 meV per Fe higher. An order that turns over less often, as with two layers up and two down, or unevenly, as with one spin in four, lies closer to parallel spins, at +6.3 meV per Fe with the full k-points, but isn't counted as the best other state. The list leaves out further states, from +101 up.", "The best other state, which lay at +21 meV per Fe in the rougher runs, has relaxed into a structure that differs from the ground state's by a strain of up to 2.3%. A start with parallel spins that is relaxed from there reaches no clearly lower form."]}}